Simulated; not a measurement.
{"property": "core-level binding energies and their shifts (XPS)", "surface": "Mo(110), with half a layer of O in threefold hollows (2×1)", "species": "NH2 (amino radical), adsorbed whole. Its N is bonded to 2 Mo of the surface.", "structure_from": "r²SCAN+rVV10 in our DFT code relaxed it, after a search with a learned potential. It's the lowest structure found in which the adsorbate stays whole, and its reactions, which may lead lower, weren't searched for. In that functional it lies at -3.53 eV from the clean slab and the free adsorbate.", "series": ["Core levels after adsorption of NHx on Mo(110), with half a layer of O in threefold hollows (2×1), changing the number of H", "Core levels after adsorption of the radicals CH3, NH2, OH and F on Mo(110), with half a layer of O in threefold hollows (2×1), changing the element", "Core levels after adsorption of NH2 on metals with adsorbed O, changing the metal, with its usual cover of O", "Core levels after adsorption of NH2 on the metals, nitrides and oxides that meet in selective deposition, changing the surface"], "slab": "The slab was cut from the bulk crystal, with 4 atomic layers. The lowest 2 are held at the bulk's places. Here its cell has 64 Mo, 8 O, N and 2 H in all, on 1.12 nm², which makes 0.89 of the added species per nm². The pattern of O is borrowed from W(110).", "definition": "A binding energy is the energy that takes one electron out of that atom's core shell, with the other electrons relaxed and the nuclei held, as in the main line of an X-ray photoelectron spectrum (XPS). It counts from the Fermi level. For a shift from a gas, the clean face's work function is added. A shift is this line less the other, so that a positive one is a higher binding energy. Its initial-state part is the change in the depth of the shell's Kohn–Sham level without a hole, and its final-state part is the rest, which is negative where the hole is better screened. Satellites, multiplets and vibrations are left out.", "method": "Plane-wave PAW DFT in VASP 6.6.1, in r²SCAN, RPBE and PBEsol, all on that one structure, with a cutoff of 450 eV, real-space projectors, Gaussian smearing of 0.15 eV, a Γ-centred 3×3 mesh, and the Coulomb kernel cut off across the vacuum. The PAW files are Mo_sv, O, N_GW and H. Each energy is the difference of two self-consistent total energies, with and without the hole (ΔSCF). The hole is spherical and has no spin, and the rest of the core is frozen. The runs have no spin. The electron goes to the Fermi level. Our own classical correction, for a charge and its mirror image with the calculated dipole, takes out the repulsion of the hole's periodic images. Charges are Bader's, from critic2, and count the hole's own. They're only a rough guide to a shift, since a hole makes its atom's basin swell, and the border between two atoms of one element moves easily. So a species' gain of Bader electrons overstates what the hole draws from the slab, most of all where its atom is bonded to the surface. A bond here is a distance within about 0.4 Å of the sum of two covalent radii.", "scale": "The calculation gives only differences, so each functional is made to match one measured line of each element, which no shift depends on: N 1s at 405.52 eV in NH3 gas (as given by Jana and Herbert, 2023); Mo 3d5/2 at 227.9 eV from the Fermi level in molybdenum (as given by the X-Ray Data Booklet).", "known_errors": "Our lab check was on faces of metals, clean and with atoms or small molecules. r²SCAN missed 19 measured shifts of the substrate's own top atoms by 0.07 eV on average, or 20% of their mean size (RPBE by 0.06 eV and PBEsol by 0.06 eV), and by 0.1 at most, and had the right sign in 15 of the 15 of 0.2 eV or more. It missed 34 binding energies by 0.20 eV on average, or 0.05% (RPBE by 0.26 eV and PBEsol by 0.27 eV), and by 0.7 at most. In a change of those from one species or surface to another it missed by 0.29 eV, or 23% of the changes' mean size. That met our own marks. On the molecules by which we chose the PAW files, r²SCAN's shifts differed on average from those of all-electron PySCF, whose whole core relaxes, by 0.04 eV for N (1%; 8 molecules; 0.02 eV in the final-state part alone) and 0.17 eV for Mo (3%; 4 molecules; 0.04 eV in the final-state part alone). In tests on Al, Cu or Ru, a line moved by 0.02 eV on average and 0.07 at most with the holes twice as far apart, at the same coverage (6 holes, in PBEsol); by 0.01 eV on average and 0.02 at most with a finer k-mesh (6 holes, in PBEsol); by 0.04 eV on average and 0.14 at most with a cutoff of 600 eV and exact projectors (6 holes, in r²SCAN). At the top of a tall species the holes' distance moved one by 0.11 eV. No thicker slab of a metal was tested. No shift of a surface species from a free molecule was checked against measurements, and such a one also has the error of the face's vacuum level. The lines are for this coverage, and include the field of the species in the other cells. In three PBEsol tests outside metals, a quarter of the coverage moved a line by 0.14 to 0.37 eV, or 14 to 27% of the species' change to the vacuum level. A line also depends on its structure: bonds 0.02 Å shorter moved one molecule's Hf 4f by 0.22 eV.", "substrate": {"about": "Its own lines are of a hole in a supercell of 64 atoms of the bulk crystal, at the slab's calculated lattice. The scales' crystals have lattices of their own, so even a pure metal's line can differ a little from the one that sets its scale.", "binding_energy_eV": {"Mo 3d5/2": {"r²SCAN": 227.9, "RPBE": 227.9, "PBEsol": 227.9}}, "clean_face's_work_function_eV": {"r²SCAN": 5.09, "RPBE": 4.9, "PBEsol": 5.16}, "work_function_with_the_species_in_r²SCAN_eV": 4.8}, "lines": [{"line": "N 1s", "atom": "N1", "which_is": "N in NH2, bonded to 2 H, and to 2 Mo of the surface", "atoms_like_it_with_itself": 1, "bond_lengths_ang": {"H": [1.02, 1.02], "surface Mo": [2.17, 2.17]}, "height_over_the_clean_face's_outermost_heavy_atom_ang": 0.5, "binding_energy_eV": {"r²SCAN": 398.02, "RPBE": 398.08, "PBEsol": 398.16}, "shifts": [{"from": "free NH3's N bonded to 3 H", "eV": {"r²SCAN": -2.41, "RPBE": -2.54, "PBEsol": -2.2}, "initial-state_part_in_r²SCAN_eV": 1.98, "final-state_part_in_r²SCAN_eV": -4.39}], "in_r²SCAN": {"bader_charge_without_and_with_the_hole_e": [-1.35, -1.3], "species'_gain_of_bader_electrons_with_the_hole": 0.52, "correction_for_the_hole's_images_already_included_eV": -0.01}}, {"line": "Mo 3d5/2", "atom": "Mo2", "which_is": "surface Mo bonded to O and 10 Mo, and to N of the species", "atoms_like_it_with_itself": 2, "bond_lengths_ang": {"O": [2.1], "Mo": "2.59 to 3.23", "species N": [2.17]}, "height_over_the_clean_face's_outermost_heavy_atom_ang": -1.1, "binding_energy_eV": {"r²SCAN": 228.14, "RPBE": 228.09, "PBEsol": 228.09}, "shifts": [{"from": "the substrate's own line", "eV": {"r²SCAN": 0.25, "RPBE": 0.2, "PBEsol": 0.19}, "initial-state_part_in_r²SCAN_eV": 0.35, "final-state_part_in_r²SCAN_eV": -0.1}], "in_r²SCAN": {"bader_charge_without_and_with_the_hole_e": [0.6, 0.14], "correction_for_the_hole's_images_already_included_eV": 0.0}}], "agreement_of_the_functionals": {"shifts_whose_sign_they_agree_on": 2, "shifts_whose_sign_they_disagree_on": 0, "their_mean_span": "0.20 eV, or 15% of the shifts' mean size"}, "clean_face's_top_atoms'_binding_energies_in_r²SCAN_eV": ["Mo bonded to 2 O and 10 Mo, 1.1 Å deep: 228.29", "Mo bonded to O and 10 Mo, 1.2 Å deep: 228.05", "Mo bonded to 14 Mo, 3.4 Å deep: 228.01"], "structure": {"about": "In Å, with z along the outward normal. The atoms with lines are numbered, and the rest of the species and the slab's nearest atoms follow.", "cell_ang": [[10.891, 0.0, 0.0], [-3.63, 10.268, 0.0], [0.0, 0.0, 20.0]], "atoms": ["N1 0.00 0.00 0.00", "Mo2 -0.01 1.46 -1.61", "H 0.73 0.17 0.69", "H -0.86 -0.19 0.50", "O 1.53 2.33 -0.48", "O 2.49 -0.27 -0.47", "Mo 0.95 -1.14 -1.58", "O -3.06 -0.27 -0.51", "Mo -1.70 -1.24 -1.67", "Mo -2.59 1.36 -1.65", "Mo -0.86 3.98 -1.68", "Mo -0.75 0.12 -3.87", "Mo 1.07 2.69 -3.85", "Mo 2.89 1.35 -1.63", "Mo -1.67 2.68 -3.89", "O -2.18 -2.86 -0.50", "Mo 1.98 3.91 -1.63", "Mo 1.95 0.12 -3.80"]}, "run_times": ["the ground state of a slab in VASP, in PBEsol and then RPBE and then r²SCAN (75 atoms): 2,021 s on 16 vCPUs (AMD EPYC).", "a core hole of a slab in VASP, in PBEsol and then RPBE and then r²SCAN, 2 runs (75 atoms): 2,157 to 5,158 s each on 16 vCPUs (AMD EPYC, Intel Xeon)."]}